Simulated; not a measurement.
{"formula": "La3Rh2Pt7", "space_group": "R-3m", "property": "Bader charges", "method": {"name": "r²SCAN, with Bader's analysis of the density", "program": "our DFT code", "known_error": "In our tests on over 100 crystals, our DFT code's and VASP's mean charges of an element differed by 0.01 e in the median, and by about 0.3 e at most, in perchlorates, where our DFT code's match a calculation with all the electrons."}, "notes": ["Sites are numbered by element in the order of the structure's list, and are given only where an element's atoms differ by 0.05 e or more.", "A Bader charge is not an oxidation state: in a salt it's usually smaller, and in an alloy it also counts how the atoms share the space.", "Our own script averages the atoms' charges, and gives any maximum of the density on a bond between two like atoms of a non-metal or metalloid to those atoms.", "Electrons between the atoms, as in an electride, count as an atom's unless the density has a maximum there.", "The values leave out spin–orbit coupling."], "values": {"mean_charges_e": {"La": 1.61, "Rh": -0.16, "Pt": -0.64}, "charges_of_unlike_sites_e": {"La1": 1.65, "La2": 1.59, "Pt1": -0.72, "Pt2": -0.63}, "mean_basin_volumes_Å3": {"La": 19.8, "Rh": 16.3, "Pt": 19.5}}, "structure": {"cell": {"a": 5.44, "c": 26.747}, "sites": [["La", "3a", 0, 0, 0], ["La", "6c", 0, 0, 0.1387], ["Rh", "6c", 0, 0, 0.3323], ["Pt", "3b", 0, 0, 0.5], ["Pt", "18h", 0.1653, 0.8347, 0.2516]], "relaxed_in": "r²SCAN", "starting_structure": "a calculated one from the Alexandria database"}, "ground_state": {"method": "r²SCAN", "program": "our DFT code", "energy_above_hull_meV_per_atom": 15, "magnetic_order": "none"}, "run_times": {"this_property": ["Our DFT code, r²SCAN single point with Bader charges (12 atoms, 500 k-points): 41 s on 4 vCPUs (AMD EPYC)."]}}